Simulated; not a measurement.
{"formula": "TlCuF4", "space_group": "I4/mcm", "property": "magnetic ground state among collinear orders", "method": {"name": "r²SCAN", "program": "dft", "known_error": "On oxides and halides that come out as metals without a U in our tests, it told rightly whether a magnet has a net moment or is an antiferromagnet in 25 of 44, and gave moments to 32 of 38 that have no magnetic order. Its competing phases and elements may have used any of our builds. Put on one zero, their energies agreed within 0.13 meV per atom in nine of ten, but about one magnetic run in fifty ended in another state."}, "notes": ["The moments are spins alone, and a site's is that within a sphere whose radius is about 0.4 of its atom's shortest bond.", "The values with spin–orbit coupling rest on a further run, with no atom moved and the spins started along c. All the others leave it out.", "Without a U, r²SCAN can turn an insulating oxide or halide with moments into a metal.", "r²SCAN can give a metal moments that are too large, or that the real one lacks, and can choose the wrong order."], "caution": "Some of these results are doubtful; see the notes after them.", "values": {"magnetic_order": "ferromagnetic", "kind_of_order_is_decided_in_this_method": false, "net_moment_μB_per_formula_unit": 0.62, "magnetisation_T": 0.087, "site_moments_μB": {"Tl": -0.08, "Cu": 0.68}, "spin_polarisation_at_fermi_level_percent": -22, "with_spin_orbit": {"sizes_of_spin_moments_μB": {"Cu": 0.67}, "net_spin_moment_μB_per_formula_unit": 0.54}, "without_it_on_the_same_k_points": {"sizes_of_spin_moments_μB": {"Cu": 0.68}, "net_spin_moment_μB_per_formula_unit": 0.54}, "list_of_orders": [{"order": "parallel spins", "energy_meV_per_magnetic_atom": 0}, {"order": "spins opposed in all of the Cu–Cu pairs at 3.95 Å and all at 5.28 Å", "energy_meV_per_magnetic_atom": 1.9}, {"order": "spins opposed in all of the Cu–Cu pairs at 3.95 Å and none at 5.28 Å", "energy_meV_per_magnetic_atom": 2.3}, {"order": "spins opposed in 1/4 of the Cu–Cu pairs at 3.95 Å and none at 5.28 Å", "energy_meV_per_magnetic_atom": 8.5}]}, "structure": {"cell": {"a": 5.586, "c": 10.559}, "sites": [["Tl", "4a", 0, 0, 0.25], ["Cu", "4d", 0, 0.5, 0], ["F", "16l", 0.1723, 0.6723, 0.1251]], "relaxed_in": "r²SCAN", "starting_structure": "a calculated one from the Alexandria database"}, "ground_state": {"method": "r²SCAN", "program": "dft", "energy_above_hull_meV_per_atom": 73}, "notes_on_the_results": {"notes": ["By their coarse meshes of k-points, the list's energies can be several meV off.", "The polarisation is averaged over about 0.1 eV, and is negative since it favours the minority spin.", "The magnetic order is undecided, since the lowest states are too close to rank with confidence. One of them has opposed spins and no net moment, and the values are for another.", "This is the lowest state found from nine collinear starts. The list's distances and energies, per Cu, are from rougher runs with fewer k-points, on the structure relaxed from parallel spins. With the full k-points, and relaxed only where that promised a gain, the best other state lies 3.1 meV per Cu higher. The list leaves out further states, from +12.2 up."]}}